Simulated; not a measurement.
{"formula": "Nb6FeSn2", "space_group": "P-62m", "property": "Bader charges", "method": {"name": "r²SCAN, with Bader's analysis of the density", "program": "our DFT code", "known_error": "In our tests on over 100 crystals, our DFT code's and VASP's mean charges of an element differed by 0.01 e in the median, and by about 0.3 e at most, in perchlorates, where our DFT code's match a calculation with all the electrons."}, "notes": ["A Bader charge is not an oxidation state: in a salt it's usually smaller, and in an alloy it also counts how the atoms share the space.", "Our own script averages the atoms' charges, and gives any maximum of the density on a bond between two like atoms of a non-metal or metalloid to those atoms.", "Electrons between the atoms, as in an electride, count as an atom's unless the density has a maximum there.", "The values leave out spin–orbit coupling.", "The remaining notes are on the crystal's structure and ground state.", "r²SCAN puts the magnetic metals Cr, Fe and Co too low in energy beside many of their compounds, so one that has been made can seem unstable, most of all where that element is among its competing phases.", "r²SCAN can give a metal moments that are too large, or that the real one lacks, and can choose the wrong order."], "values": {"mean_charges_e": {"Nb": 0.6, "Fe": -1.37, "Sn": -1.12}, "mean_basin_volumes_Å3": {"Nb": 17.0, "Fe": 15.8, "Sn": 23.2}}, "structure": {"cell": {"a": 7.45, "c": 3.414}, "sites": [["Nb", "3f", 0.3904, 0, 0], ["Nb", "3g", 0.7572, 0, 0.5], ["Fe", "1a", 0, 0, 0], ["Sn", "2d", "1/3", "2/3", 0.5]], "relaxed_in": "r²SCAN", "starting_structure": "a calculated one from the Alexandria database"}, "ground_state": {"method": "r²SCAN", "program": "our DFT code", "energy_above_hull_meV_per_atom": 135, "magnetic_order": "antiferromagnetic"}, "run_times": {"this_property": ["Our DFT code, r²SCAN single point with Bader charges (36 atoms, 256 k-points, spin-polarised): 3.2 min on 16 vCPUs (AMD EPYC)."]}}